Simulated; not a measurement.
{"formula": "FeAsS", "space_group": "Pmn2_1", "property": "magnetic ground state among collinear orders", "method": {"name": "r²SCAN", "program": "dft", "known_error": "On metals of V to Ni other than oxides and halides in our tests, it told rightly whether a magnet has a net moment or is an antiferromagnet in 82 of 96, made strong magnets' net moments 14% too large on average, and gave moments to 13 of 22 that have no magnetic order. Its competing phases and elements may have used any of our builds. Put on one zero, their energies agreed within 0.13 meV per atom in nine of ten, but about one magnetic run in fifty ended in another state."}, "notes": ["The moments are spins alone, and a site's is that within a sphere whose radius is about 0.4 of its atom's shortest bond.", "Plain r²SCAN's moments in the antiferromagnetic metals that we tested were about right where the measured ones are large, but 1 to 2 μB too high where those are about 2 μB or less. Plain r²SCAN also gives moments, small or large, to many metals that have no magnetic order."], "caution": "Some of these results are doubtful; see the notes after them.", "structure": {"cell": {"a": 3.229, "b": 4.806, "c": 5.677}, "sites": [["Fe", "2a", 0, 0.2329, 0], ["As", "2a", 0, 0.442, 0.3687], ["S", "2a", 0, 0.0644, 0.6298]], "relaxed_in": "r²SCAN", "starting_structure": "a calculated one from the Open Quantum Materials Database"}, "values": {"magnetic_order": "antiferromagnetic", "kind_of_order_is_decided_in_this_method": true, "net_moment_μB_per_formula_unit": 0.0, "site_moments_μB": {"Fe": [1.06, -1.06], "S": [0.05, -0.05]}, "list_of_orders": [{"order": "the ground state's order (spins opposed in none of the Fe–Fe pairs at 3.23 Å, all at 3.96 Å, all at 4.15 Å and none at 4.81 Å)", "energy_meV_per_magnetic_atom": -15.3}, {"order": "spins opposed in none of the Fe–Fe pairs at 3.23 Å, half at 3.96 Å, half at 4.15 Å and none at 4.81 Å", "energy_meV_per_magnetic_atom": -12.0}, {"order": "spins opposed in none of the Fe–Fe pairs at 3.23 Å, half at 3.96 Å, half at 4.15 Å and all at 4.81 Å", "energy_meV_per_magnetic_atom": -8.1}, {"order": "spins opposed in none of the Fe–Fe pairs at 3.23 Å, all at 3.96 Å, none at 4.15 Å and all at 4.81 Å", "energy_meV_per_magnetic_atom": -5.5}, {"order": "parallel spins", "energy_meV_per_magnetic_atom": 0}, {"order": "spins opposed in all of the Fe–Fe pairs at 3.23 Å, half at 3.96 Å, half at 4.15 Å and none at 4.81 Å", "energy_meV_per_magnetic_atom": 79}]}, "ground_state": {"method": "r²SCAN", "program": "dft", "energy_above_hull_meV_per_atom": 17}, "notes_on_the_results": {"notes": ["By their coarse meshes of k-points, the list's energies can be several meV off.", "Another structure of this formula, a measured one (COD 9016639) in space group P2_1/c, lies 12 meV per atom below the crystal.", "Spins are parallel out to 3.23 Å, and opposed in all of the Fe–Fe pairs at 3.96 Å and in all at 4.15 Å. The spins form alternating (001) layers, 2.8 Å apart.", "This is the lowest state found from 18 collinear starts. The list's distances and energies, per Fe, are from rougher runs with fewer k-points, on the structure relaxed from parallel spins. With the full k-points, and relaxed only where that promised a gain, this state lies 16.1 meV per Fe below parallel spins. Relaxing this order promised next to no gain, so its structure is the one to which the parallel start relaxed. The list leaves out further states, from −5.0 up.", "The ground state's bands, in r²SCAN, touch or overlap only slightly, and that functional can close a real gap."]}}